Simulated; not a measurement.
{"formula": "Sr2Pt4As2P", "space_group": "I-4m2", "property": "orbital make-up of the electronic states", "method": {"name": "r²SCAN, with Löwdin's projections of the states", "program": "our DFT code", "known_error": "In our tests on 61 crystals, our DFT code and VASP agreed within 0.05 eV on a centre and 1 point on a share nine times in ten, but another choice of orbitals often changes a share by 10 to 60% of itself, and typically moves a centre by 0.1 eV, or by 0.3 for an early metal's d and 0.7 for a metal's p."}, "notes": ["Our DFT code projects the states on free atoms' orbitals, made orthogonal by Löwdin's method, and our own script averages over energy, so counts and shares are approximate.", "A shell's centre is the mean energy of the middle 80% of its filled states, over all its element's atoms, and its marks are the means around their 10% and 90% points. Its count includes its share of the bonds, so a formally empty shell has one too.", "Energies are from the Fermi level, and states are counted down to −12 eV, or −17 for As 4s, As 4p and P 3p. A shell may have gaps between its marks, so its centre is a mean and needn't be a level. Weight in a distant band can pull a mark far out, and the centre too.", "Densities of states are of both spins, and are converged to about 5%, except beside narrow peaks and in dips. Those at the Fermi level are averaged over about 0.1 eV, so beside a steep edge they take in its tail.", "The rest of the states lies in shells that aren't named, such as most elements' outer s, or in no orbital, as between the atoms. Most metals' empty p shells aren't projected on, so their neighbours' counts and shares take in part of that weight.", "The empty d shell of Sr is projected on for the shares, and not for the counts.", "The d shell of Sr is wide enough to take in part of the neighbours' states, so its weight at the Fermi level can be too high.", "These states are calculated without spin–orbit coupling, which would split Pt 5d."], "caution": "The crystal's structure or ground state is in some doubt; see the notes after the results.", "values": {"filled_shells": {"Pt 5d": {"electrons_per_atom": 9.1, "centre_eV": -3.34, "lower_mark_eV": -5.6, "upper_mark_eV": -1.6}, "As 4s": {"electrons_per_atom": 1.7, "centre_eV": -11.89, "lower_mark_eV": -13.3, "upper_mark_eV": -5.4}, "As 4p": {"electrons_per_atom": 3.8, "centre_eV": -4.36, "lower_mark_eV": -6.9, "upper_mark_eV": -0.9}, "P 3p": {"electrons_per_atom": 3.9, "centre_eV": -4.23, "lower_mark_eV": -6.4, "upper_mark_eV": -0.8}}, "states_at_the_fermi_level_per_eV_per_atom": 0.63, "mean_states_per_eV_per_atom_in_ranges_from_the_fermi_level": {"−1.5 to 0 eV": 0.49, "−0.3 to 0 eV": 0.52, "0 to 0.3 eV": 0.38, "0 to 1.5 eV": 0.25}, "shares_at_the_fermi_level_percent": {"Pt 5d": 58, "As 4p": 19, "Sr 4d": 8, "P 3p": 6, "As 4s": 1, "the rest": 8}, "states_at_the_fermi_level_per_eV_per_atom_of_its_element": {"Sr 4d": 0.22, "Pt 5d": 0.82, "As 4s": 0.023, "As 4p": 0.54, "P 3p": 0.37}}, "structure": {"cell": {"a": 4.26, "c": 19.738}, "sites": [["Sr", "4e", 0, 0, 0.1308], ["Pt", "4e", 0, 0, 0.3001], ["Pt", "4f", 0, 0.5, 0.0004], ["As", "4e", 0, 0, 0.4251], ["P", "2c", 0, 0.5, 0.25]], "relaxed_in": "r²SCAN", "starting_structure": "a calculated one, made by putting other elements into a structure from the Materials Project or the Crystallography Open Database and relaxing it with the learned potential PET-OMat"}, "ground_state": {"method": "r²SCAN", "program": "our DFT code", "energy_above_hull_meV_per_atom": 21, "magnetic_order": "none", "kind_of_order_is_decided_in_this_method": false}, "notes_on_the_results": {"notes": ["Within 1.5 eV of the Fermi level the density of states, per eV and atom and averaged over about 0.1 eV, is highest (0.66) at −0.85 eV. It stays above half of that from −1.58 to −0.58 eV, which reaches beyond those 1.5 eV. Within 1.5 eV of the Fermi level it is lowest (0.19) at +1.30 eV.", "The remaining notes are on the crystal's structure and ground state.", "The magnetic order is undecided, since the lowest states are too close to rank with confidence."]}, "run_times": {"this_property": ["Our DFT code, r²SCAN single point with density of states, 2 runs (9 atoms, 9×9×9 k-mesh, 16×16×16 k-mesh for the density of states): 57 to 60 s each on 16 vCPUs (AMD EPYC).", "Of these, the runs added for the analysis of the shells (methods run: r²SCAN) used 16 vCPU-minutes.", "Of these, the runs added for the analysis of the Fermi level (methods run: r²SCAN) used 15 vCPU-minutes.", "A calculation may also rest on runs that weren't added for it."]}}